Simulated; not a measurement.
{"formula": "CsB5O8", "space_group": "P2_1/c", "property": "band gap", "method": {"name": "HSE06, without phonons or spin–orbit coupling, but for the values that name the coupling", "program": "dft"}, "structure": {"cell": {"a": 7.127, "b": 9.652, "c": 11.428, "beta": 116.59}, "sites": [["Cs", "4e", 0.198, 0.0099, 0.2815], ["B", "4e", 0.0311, 0.7541, 0.0182], ["B", "4e", 0.2271, 0.0956, 0.628], ["B", "4e", 0.3333, 0.2176, 0.0229], ["B", "4e", 0.3544, 0.6883, 0.508], ["B", "4e", 0.3684, 0.5867, 0.3208], ["O", "4e", 0.0275, 0.1538, 0.5784], ["O", "4e", 0.1085, 0.192, 0.9446], ["O", "4e", 0.2376, 0.7045, 0.5757], ["O", "4e", 0.2509, 0.6382, 0.3809], ["O", "4e", 0.257, 0.5158, 0.2074], ["O", "4e", 0.3685, 0.1452, 0.5904], ["O", "4e", 0.4232, 0.1097, 0.125], ["O", "4e", 0.439, 0.2189, 0.9383]], "relaxed_in": "r²SCAN", "starting_structure": "a calculated one from the Materials Project"}, "values": {"band_gap_eV": 7.81, "gap_type": "direct", "valence_top_at": "Γ", "conduction_bottom_at": "Γ", "least_direct_gap_eV": 7.81, "band_gap_with_spin_orbit_eV": 7.81}, "ground_state": {"method": "r²SCAN", "program": "dft", "energy_above_hull_meV_per_atom": 0, "band_gap_eV": 6.69, "magnetic_order": "none"}, "notes_on_the_results": {"notes": ["Spin–orbit coupling doesn't change the gap in r²SCAN on this structure, and so is taken not to change HSE06's."], "on_the_method": {"known_error": "In our tests on 19 crystals other than halides to which it gave over 6 eV, HSE06 missed the measured gap, mostly an edge of absorption, by 0.65 eV on average, and was usually too narrow."}}, "run_times": {"this_property": ["HSE06 single point with band energies (56 atoms, 12 k-points, bands at 6 k-points): 31 s on 32 vCPUs (AMD EPYC).", "r²SCAN+SOC single point with band energies (56 atoms, 16 k-points, with a search for the band edges over many further k-points): 41 s on 16 vCPUs (AMD EPYC).", "Together these used 27 vCPU-minutes.", "Of these, the runs added for a study of the band edges with spin–orbit coupling (methods run: r²SCAN+SOC) used 11 vCPU-minutes.", "A calculation may also rest on runs that weren't added for it."]}}